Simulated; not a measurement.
{"formula": "NH4VO2(SO4)·3H2O", "space_group": "P2_1", "property": "refractive index and optical absorption", "method": {"name": "r²SCAN+rVV10 by independent particles, moved to HSE06's gap, without excitons, local fields, phonons or spin–orbit coupling", "program": "dft", "known_error": "In our tests on 54 crystals with direct gaps over 1.2 eV, it missed the refractive index measured below the gap by 3% on average, while Abbe numbers were about a quarter too high, and absorption near the edge was often only half the measured."}, "notes": ["Local fields would lower the index and the absorption most for light polarised perpendicular to its chains.", "The onsets share the error of HSE06's gap. In our tests on 35 oxides of early transition metals to which it gave over 4 eV, HSE06's gap was always wider than the measured one, mostly an edge of absorption, by 1.0 eV on average.", "Coordinates of k are in the reciprocal axes of the conventional cell.", "The remaining notes are on the crystal's structure and ground state.", "In our tests on thirteen oxides of pentavalent V, the gap in r²SCAN was from 13% narrower than the measured one to 30% wider, and more often wider."], "values": {"refractive_index_at_long_wavelengths": 1.69, "electronic_permittivity": 2.85, "refractive_index_at_589_nm": 1.71, "refractive_index_at_589_nm_by_polarisation": {"at 3° from a": 1.66, "along b": 1.69, "nearly perpendicular to the ab plane": 1.79}, "birefringence_at_long_wavelengths": 0.117, "birefringence_at_589_nm": 0.126, "abbe_number": 35, "onset_of_direct_absorption_at_1_per_μm_eV": 4.76, "onset_above_band_gap_eV": 0.08, "onset_of_direct_absorption_at_10_per_μm_eV": 5.01, "direct_absorption_at_589_nm_per_μm": 0, "efficiency_of_an_ideal_solar_cell_0.5_μm_thick_by_direct_absorption_percent": 0.0}, "structure": {"cell": {"a": 6.178, "b": 9.669, "c": 6.612, "beta": 108.3}, "sites": [["N", "2a", 0.1908, 0.0016, 0.1738], ["H", "2a", 0.0385, 0.1192, 0.6603], ["H", "2a", 0.0696, 0.0027, 0.2502], ["H", "2a", 0.1151, 0.0212, 0.0144], ["H", "2a", 0.1827, 0.6218, 0.2595], ["H", "2a", 0.275, 0.5682, 0.6922], ["H", "2a", 0.267, 0.9056, 0.1914], ["H", "2a", 0.3123, 0.435, 0.8247], ["H", "2a", 0.3086, 0.0774, 0.2343], ["H", "2a", 0.382, 0.6977, 0.0668], ["H", "2a", 0.4698, 0.2083, 0.6978], ["V", "2a", 0.1179, 0.35, 0.3844], ["S", "2a", 0.4213, 0.8591, 0.7274], ["O", "2a", 0.0389, 0.2911, 0.146], ["O", "2a", 0.0564, 0.5627, 0.2754], ["O", "2a", 0.1862, 0.2114, 0.5369], ["O", "2a", 0.1831, 0.8819, 0.5794], ["O", "2a", 0.2119, 0.4754, 0.6931], ["O", "2a", 0.3737, 0.7213, 0.2069], ["O", "2a", 0.4342, 0.4029, 0.407], ["O", "2a", 0.4539, 0.7116, 0.7806], ["O", "2a", 0.4668, 0.9459, 0.9149]], "relaxed_in": "r²SCAN+rVV10", "starting_structure": "a calculated one from the Materials Project"}, "ground_state": {"method": "r²SCAN+rVV10", "program": "dft", "energy_above_hull_meV_per_atom": 8, "magnetic_order": "none"}, "notes_on_the_results": {"notes": ["Every transition is moved up by 1.39 eV, which makes the least direct gap 4.70 eV, as in HSE06. That is also its band gap, to within 0.02 eV.", "The transition across r²SCAN+rVV10's least direct gap, at the zone-boundary point k = (0.5, 0, 0), is forbidden or nearly so: its Kane energy 2|p|²/m is under 0.01 eV. The first transition at that point whose mean Kane energy is 1 eV or more lies 1.11 eV higher.", "Some polarisation reaches 1 per μm at 4.75 eV, and at 4.83 eV all of them do, a spread of 0.08 eV. The first polarisation lies at 18° from a and the last at 51° from c, 75° apart.", "Up to 12 eV, the mean ε₂, smoothed, has 5 peaks, of which the lowest in energy and the most prominent are 0.94 at 5.1 eV, 2.6 at 5.7 eV, 2.5 at 6.7 eV and 3.1 at 9.6 eV."]}, "run_times": {"this_property": ["HSE06 single point with band energies (44 atoms, 20 k-points, bands at 6 k-points): 45 s on 16 vCPUs (AMD EPYC).", "r²SCAN+rVV10 single point with independent-particle optics, 2 runs (44 atoms, 48 k-points): 26 s (1 k-point for the optics, 70 empty bands) and 4.1 min (108 empty bands) on 16 vCPUs (AMD EPYC).", "Together these used 85 vCPU-minutes."]}}